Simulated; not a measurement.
{"formula": "V3Ga2C", "space_group": "P4_132", "property": "relaxed structure and formation energy", "method": {"name": "r²SCAN", "program": "dft", "known_error": "On alloys and other crystals with few anions or none in our tests, it missed measured formation enthalpies by 0.05 eV per atom and volumes by 1.5% on average."}, "notes": ["A learned potential took the relaxation's first steps, and DFT finished it. No distortion of lower symmetry was looked for, except any that an order of spins or orbitals brings, so the crystal may be unstable against one.", "The hull is built from a list of measured and predicted phases of these elements, in the same method. Most of those were relaxed by a learned potential and then loosely by DFT, which in a few left the potential's cell as it was.", "In our tests the cohesive energies of 22 transition metals missed by 0.4 eV per atom on average, and a compound carries its elements' errors in proportion.", "The states at the Fermi level are averaged over about 0.1 eV.", "The formation energy is relative to bcc V, α-Ga and graphite.", "Our list of phases has no other structure of this formula, so none was compared."], "structure": {"cell": {"a": 6.604}, "sites": [["V", "12d", 0.125, 0.2079, 0.4579], ["Ga", "8c", 0.0684, 0.0684, 0.0684], ["C", "4a", 0.375, 0.375, 0.375]], "relaxed_in": "r²SCAN", "before_relaxation": {"source": "a calculated one from the Alexandria database", "space_group": "P4_132", "cell": {"a": 6.655}, "sites": [["V", "12d", 0.125, 0.208, 0.458], ["Ga", "8c", 0.0678, 0.0678, 0.0678], ["C", "4a", 0.375, 0.375, 0.375]]}}, "values": {"formation_energy_eV_per_atom": -0.464, "energy_above_hull_meV_per_atom": 27, "cohesive_energy_eV_per_atom": 5.02, "band_gap_eV": 0.0, "states_at_fermi_level_per_eV_per_atom": 0.46, "unenhanced_sommerfeld_coefficient_mJ_per_K2_per_mol_of_atoms": 1.09, "density_g_per_cm3": 7.02, "volume_Å3_per_atom": 12.0, "magnetic_order": "none", "dimensions_of_bonding": 3, "is_polar": false, "nearest_neighbours_Å": {"V–C": 2.06, "Ga–Ga": 2.45}, "neighbours": {"V": "2 C at 2.06 Å (158° apart), 6 V (2 at 2.70 and 4 at 2.80 Å) and 6 Ga (2 at 2.71, 2 at 2.76 and 2 at 2.82 Å)", "Ga": "3 Ga at 2.45 Å and 9 V (3 at 2.71, 3 at 2.76 and 3 at 2.82 Å)", "C": "6 V at 2.06 Å"}, "lowest_mixture_of_other_formulas": [{"formula": "V2GaC", "space_group": "P6_3/mmc", "share_of_atoms": 0.667, "formation_energy_eV_per_atom": -0.586, "structure_is_from": "the Materials Project"}, {"formula": "VGa", "space_group": "P4/mmm", "share_of_atoms": 0.333, "formation_energy_eV_per_atom": -0.301, "structure_is_by_analogy": true}], "energy_above_that_mixture_meV_per_atom": 27}, "notes_on_the_results": {"notes": ["No lower state came from starting with parallel or opposed spins."]}, "run_times": {"relaxation_and_ground_state": ["The learned potential PET-OMat, first guess at the structure, which DFT may not use (24 atoms): 10 s on 4 vCPUs (AMD EPYC).", "r²SCAN single point, 4 runs (24 atoms): from 19 s (108 k-points, light settings) to 2.3 min (108 k-points, spin-polarised, light settings) on 4 vCPUs, summing to 4.1 min.", "r²SCAN single point, 7 runs: from 23 s (24 atoms, 500 k-points) to 6.2 min (24 atoms, 108 k-points, spin-polarised, light settings) on 16 vCPUs, summing to 24 min.", "r²SCAN relaxation (24 atoms, 128 k-points, 3 steps): 34 s on 16 vCPUs (Intel Xeon).", "r²SCAN single point with band energies (24 atoms, 256 k-points, bands at 48 k-points): 38 s on 16 vCPUs (Intel Xeon).", "Together these used 7.0 vCPU-hours."]}}